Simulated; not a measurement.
{"formula": "Mo2S3", "space_group": "P2_1/m", "property": "relaxed structure and ground state", "method": {"name": "PBEsol", "program": "dft", "in_general": "The crystal is relaxed with density functional theory in a plane-wave PAW code, using PBEsol, a GGA functional, with spin. DFT starts from a learned potential's guess (PET-MAD or PET-OMat) where that lies near the starting structure, and from the starting structure too where the guess goes far. A few collinear magnetic orders are tried wherever a moment survives, and the relaxation keeps the starting symmetry unless such an order lowers it. All this is at 0 K, for perfectly ordered crystals, without zero-point energy, spin–orbit coupling, a Hubbard U or long-range dispersion forces."}, "structure": {"cell": {"a": 6.057, "b": 3.156, "c": 8.53, "beta": 102.54}, "sites": [["Mo", "2e", 0.1096, 0.25, 0.1292], ["Mo", "2e", 0.3114, 0.25, 0.5101], ["S", "2e", 0.5071, 0.25, 0.3003], ["S", "2e", 0.7245, 0.25, 0.016], ["S", "2e", 0.9748, 0.25, 0.657]], "relaxed_in": "PBEsol", "starting_structure": "a measured one from the Crystallography Open Database", "before_relaxation": {"space_group": "P2_1/m", "cell": {"a": 6.092, "b": 3.208, "c": 8.634, "beta": 102.43}, "sites": [["Mo", "2e", 0.108, 0.25, 0.132], ["Mo", "2e", 0.31, 0.25, 0.509], ["S", "2e", 0.505, 0.25, 0.303], ["S", "2e", 0.729, 0.25, 0.016], ["S", "2e", 0.963, 0.25, 0.661]]}}, "values": {"volume_Å3_per_atom": 15.92, "density_g_per_cm3": 6.01, "formation_energy_eV_per_atom": -0.818, "band_gap_eV": 0.0, "magnetic_order": "none"}, "measured": ["Measured at an unlisted temperature: a = 6.092 Å, b = 3.208 Å, c = 8.634 Å and β = 102.43° (Journal of Solid State Chemistry 2, 188, 1970; COD 1527605). The relaxed volume is 3.4% smaller. In the measured cell, the relaxed fractional coordinates put every atom within 0.09 Å of its measured place."], "notes_on_the_results": {"notes": ["Relaxed Mo₂S₃: space group P2_1/m, 10 atoms in the primitive cell, 15.92 Å³ per atom, 6.01 g/cm³", "Neighbours: Mo1 has 6 S at 2.32 to 2.55 Å and 5 Mo (2 at 2.80, 2 at 3.16 and 1 at 3.21 Å) [MoS₆ octahedron, angles 77 to 107°]. Mo2 has 6 S (3 at 2.35, 2 at 2.54 and 1 at 2.61 Å) and 5 Mo (2 at 2.81, 2 at 3.16 and 1 at 3.21 Å) [MoS₆ octahedron, uneven bonds, angles 76 to 107°]. S1 has 4 Mo (3 at 2.35 and 1 at 2.53 Å). S2 has 3 Mo (1 at 2.32 and 2 at 2.36 Å). S3 has 5 Mo (2 at 2.54, 2 at 2.55 and 1 at 2.61 Å).", "Formation energy: −0.818 eV per atom, from bcc Mo (space group Im-3m) and orthorhombic S₈ (space group Fddd).", "Magnetism: no moments. No lower state came from starting with parallel or opposed spins.", "Band gap (PBEsol): none, so it is a metal. The density of states at the Fermi level, averaged over about 0.1 eV, is 0.45 per eV per atom."]}, "run_times": {"this_calculation": ["PBEsol single point, 11 runs (10 atoms): from 5 s (192 k-points, light settings) to 12 s (192 k-points, spin-polarised, light settings) on 4 vCPUs (AMD EPYC), summing to 97 s.", "PBEsol single point, 2 runs (20 atoms, spin-polarised, light settings): 8 s (108 k-points) and 16 s (112 k-points) on 16 vCPUs (AMD EPYC).", "PBEsol relaxation (10 atoms, 240 k-points, 7 steps): 6 s on 16 vCPUs (AMD EPYC).", "PBEsol single point with band energies (10 atoms, 294 k-points, bands at 396 k-points): 10 s on 16 vCPUs (AMD EPYC).", "Together these used 17 vCPU-minutes."]}}